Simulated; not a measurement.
{"formula": "SmRh3", "space_group": "P6_3/mmc", "property": "relaxed structure and formation energy", "method": {"name": "r²SCAN", "program": "our DFT code", "known_error": "On compounds of trivalent lanthanides with 4f in the core in our tests, it missed measured volumes by 1.5% and five formation enthalpies by 0.1 eV per atom on average. Its competing phases and elements may have used any of our builds. Put on one zero, their energies agreed within 0.13 meV per atom in nine of ten, but about one magnetic run in fifty ended in another state."}, "notes": ["A learned potential took the relaxation's first steps, and DFT finished it. No distortion of lower symmetry was looked for, except any that an order of spins or orbitals brings, so the crystal may be unstable against one.", "The hull is built from a list of measured and predicted phases of these elements, in the same method. Most of those were relaxed by a learned potential and then loosely by DFT, which in a few left the potential's cell as it was.", "The states at the Fermi level are averaged over about 0.1 eV.", "A label such as Sm1 counts that element's sites, in the structure's order.", "The relaxed crystal is itself among the listed phases, one from the Materials Project.", "Sm is calculated as trivalent, with its 4f electrons held in the core, so their moment and levels are left out. Its PAW file is pslibrary's, regenerated with an added f projector that was set by agreement with VASP.", "Holding 4f in the core leaves false steps in formation energy from one lanthanide to the next. The energy above the hull mostly cancels these steps. A frozen 4f shell overstates the lanthanides' contraction."], "values": {"formation_energy_eV_per_atom": -0.582, "energy_above_hull_meV_per_atom": 0, "band_gap_eV": 0.0, "states_at_fermi_level_per_eV_per_atom": 0.82, "unenhanced_sommerfeld_coefficient_mJ_per_K2_per_mol_of_atoms": 1.93, "density_g_per_cm3": 10.93, "volume_Å3_per_atom": 17.43, "magnetic_order_without_4f_moments": "none", "dimensions_of_bonding": 3, "is_polar": false, "nearest_neighbours_Å": {"Rh–Rh": 2.62, "Sm–Rh": 3.02}, "neighbours": {"Sm1": "18 Rh (6 at 3.04 and 12 at 3.39 Å) and 2 Sm at 3.63 Å", "Sm2": "12 Rh (6 at 3.02, 3 at 3.12 and 3 at 3.33 Å) and 4 Sm (3 at 3.37 and 1 at 3.63 Å)", "Rh1": "6 Rh at 2.69 Å and 6 Sm at 3.12 Å [icosahedron]", "Rh2": "9 Rh (6 at 2.63 and 3 at 3.04 Å) and 3 Sm at 3.04 Å", "Rh3": "9 Rh (6 at 2.62 and 3 at 3.04 Å) and 3 Sm at 3.04 Å", "Rh4": "7 Rh (1 at 2.62, 5 at 2.63 and 1 at 2.69 Å) and 5 Sm (2 at 3.02, 1 at 3.33 and 2 at 3.39 Å) [icosahedron]"}, "lowest_mixture_of_other_formulas": [{"formula": "SmRh2", "space_group": "Fd-3m", "share_of_atoms": 0.75, "formation_energy_eV_per_atom": -0.754, "structure_is_from": "the Materials Project"}, {"formula": "Rh", "share_of_atoms": 0.25}], "energy_above_that_mixture_meV_per_atom": -16}, "structure": {"cell": {"a": 5.258, "c": 17.47}, "sites": [["Sm", "2c", "1/3", "2/3", 0.25], ["Sm", "4f", "1/3", "2/3", 0.0421], ["Rh", "2a", 0, 0, 0], ["Rh", "2b", 0, 0, 0.25], ["Rh", "2d", "1/3", "2/3", 0.75], ["Rh", "12k", 0.1669, 0.3338, 0.6274]], "relaxed_in": "r²SCAN", "before_relaxation": {"source": "a calculated one from the Materials Project", "space_group": "P6_3/mmc", "cell": {"a": 5.266, "c": 17.49}, "sites": [["Sm", "2c", "1/3", "2/3", 0.25], ["Sm", "4f", "1/3", "2/3", 0.042], ["Rh", "2a", 0, 0, 0], ["Rh", "2b", 0, 0, 0.25], ["Rh", "2d", "1/3", "2/3", 0.75], ["Rh", "12k", 0.1668, 0.3336, 0.6274]]}}, "notes_on_the_results": {"notes": ["The formation energy is relative to rhombohedral Sm and fcc Rh.", "Another structure of this formula, one built by analogy with a form of LaRh₃, in space group R-3m, lies 6 meV per atom above the crystal.", "No lower state came from starting with parallel or opposed spins."]}, "run_times": {"relaxation_and_ground_state": ["The learned potential PET-OMat, first guess at the structure, which DFT may not use (24 atoms): 7 s on 4 vCPUs (Intel Xeon).", "Our DFT code, r²SCAN single point, 3 runs (24 atoms): from 18 s (98 k-points, light settings) to 38 s (50 k-points, spin-polarised) on 4 vCPUs (AMD EPYC), summing to 78 s.", "Our DFT code, r²SCAN single point, 19 runs: from 10 s (24 atoms, 98 k-points, spin-polarised, light settings) to 95 s (48 atoms, 48 k-points, spin-polarised, light settings) on 16 vCPUs, summing to 7.8 min.", "Our DFT code, r²SCAN relaxation (24 atoms, 147 k-points, 5 steps): 14 s on 16 vCPUs (AMD EPYC).", "Our DFT code, r²SCAN single point with band energies (24 atoms, 192 k-points, bands at 78 k-points): 26 s on 16 vCPUs (AMD EPYC).", "Together these used 2.3 vCPU-hours."]}}